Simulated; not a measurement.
{"formula": "Ni9RuGa2", "space_group": "P4/mmm", "property": "Mössbauer parameters", "of": {"nucleus": "99Ru"}, "method": {"name": "r²SCAN", "program": "dft", "known_error": "In our tests its isomer shifts missed 11 measured ones by 0.06 mm/s on average, of a range of 1.9."}, "notes": ["The parameters are for atoms at rest. Velocities are for the γ ray of 89.4 keV. The coupling is eQVzz, for the excited level's tabulated quadrupole moment Q of +231 mb (Stone, IAEA, INDC(NDS)-0833, 2021).", "The hyperfine field rests on the calculated magnetic order, leaves out its orbital and dipolar parts, which can be as large, and isn't given as a value. In our tests on two oxides, with parallel spins, it was 0.9 and 2.9 times the measured one.", "The isomer shift is against Ru metal, from the density at the nucleus by a straight line that is fitted to the measured shifts of 11 sites. Four of those are complex ions, which we calculated in salts of our own choice. We haven't compared this nucleus's calculated couplings with measured ones.", "The gradients are those of the magnetic state, whose order, uneven filling of the orbitals or slight distortion can give a site a gradient or an asymmetry that the structure's symmetry forbids.", "The remaining notes are on the crystal's structure and ground state.", "r²SCAN can give a metal moments that are too large, or that the real one lacks, and can choose the wrong order."], "caution": "The crystal's structure or ground state is in some doubt; see the notes after the results.", "structure": {"cell": {"a": 3.567, "c": 10.606}, "sites": [["Ni", "1a", 0, 0, 0], ["Ni", "2e", 0, 0.5, 0.5], ["Ni", "2g", 0, 0, 0.3342], ["Ni", "4i", 0, 0.5, 0.1683], ["Ru", "1c", 0.5, 0.5, 0], ["Ga", "2h", 0.5, 0.5, 0.3363]], "relaxed_in": "r²SCAN", "starting_structure": "a calculated one, made by putting other elements into a structure from the Materials Project or the Crystallography Open Database and relaxing it with the learned potential PET-OMat"}, "values": {"sites": {"Ru": {"isomer_shift_mm_per_s": -0.03, "quadrupole_coupling_mm_per_s": 0.12, "Vzz_1e21_V_per_m2": 1.55, "asymmetry": 0, "Vzz_axis": "along c", "contact_hyperfine_field_T": null}}}, "ground_state": {"method": "r²SCAN", "program": "dft", "energy_above_hull_meV_per_atom": 31, "magnetic_order": "ferromagnetic"}, "notes_on_the_results": {"notes": ["At Ru the calculation gives a contact hyperfine field of −41.0 T, counted as positive along the crystal's net spin moment.", "By Löwdin's projections, Ru's d orbitals hold 7.36 electrons, and dxy + dx²−y² − (dxz + dyz)/2 − dz² is +0.07, with z along the axis of Vzz. These counts move charge from anions to cations, so they compare only between sites with like neighbours, and to about 0.03 electron. A positive imbalance makes Vzz more positive, but uneven p orbitals, which aren't counted, often outweigh it.", "The remaining notes are on the crystal's structure and ground state.", "The ground state leaves out spin–orbit coupling, which is strong on Ru, and can change or remove the moments, and with them the order and any gap."]}, "run_times": {"this_property": ["r²SCAN single point with electric field gradients, 2 runs (12 atoms, spin-polarised): 43 s (726 k-points) and 61 s (1,296 k-points) on 16 vCPUs (AMD EPYC).", "r²SCAN single point (12 atoms, 784 k-points, spin-polarised): 42 s on 16 vCPUs (AMD EPYC).", "Together these used 39 vCPU-minutes."]}}